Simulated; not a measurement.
{"formula": "IrSn4", "space_group": "P3_121", "property": "dilute substitutional solute", "of": {"solute": "Hf"}, "method": {"name": "r²SCAN supercell, relaxed in a fixed cell and corrected for its strain", "program": "dft", "known_error": "In pure non-magnetic metals, plain r²SCAN missed 22 measured heats of solution by 0.13 eV on average and up to 0.5, 32 changes of volume by 0.6 Å³ and up to 3.8, with transition metals' the worst, and 18 bindings with a vacancy by 0.07 eV and up to 0.2, and all three heats at saturation were 0.3 to 0.7 eV too high; no compound was checked."}, "notes": ["One atom of Hf took the place of one of Sn or Ir in a supercell of 60 atoms that repeats every 11.0 Å, and the atoms were relaxed in the fixed cell. Each of four unlike sites was calculated.", "An element's sites are numbered in the order in which the structure lists them.", "The values leave out spin–orbit coupling.", "The remaining notes are on the crystal's structure and ground state.", "r²SCAN puts grey tin, the reference for Sn, about 0.1 eV per atom too far below white tin, the metal (against the real difference in Mehl et al., arXiv:2010.07168). So a metal's formation energy can be about 0.1 eV too high for each Sn atom, as our fit to measured intermetallics also finds, with a wide scatter. That changes its energy above the hull only where elemental Sn is a competing phase."], "values": {"replaces": "Sn", "site": ["Sn", "3b", 0.0842, 0, "5/6"], "heat_of_solution_from_its_element_eV": -0.63, "chemical_potential_of_the_replaced_atom_for_that_heat_from_its_element_eV": 0.0, "heat_of_solution_at_saturation_eV": 0.96, "change_of_volume_Å3_per_solute_atom": -3.7}, "structure": {"cell": {"a": 6.849, "c": 8.617}, "sites": [["Ir", "3a", 0.3117, 0, "1/3"], ["Sn", "3b", 0.0842, 0, "5/6"], ["Sn", "3b", 0.6289, 0, "5/6"], ["Sn", "6c", 0.2341, 0.4952, 0.9344]], "relaxed_in": "r²SCAN", "starting_structure": "a calculated one from the Materials Cloud three-dimensional crystals database, as copied in the data set Massive Atomic Diversity"}, "ground_state": {"method": "r²SCAN", "program": "dft", "energy_above_hull_meV_per_atom": 13, "magnetic_order": "none"}, "notes_on_the_results": {"notes": ["Its heat of solution on Sn1 is −0.63 eV, counted from hcp Hf (space group P6_3/mmc), so dissolving it gives off heat. That is for the growth of the host that favours the solute most, with a chemical potential, counted from the element at 0 K, of 0.00 eV for Sn, in equilibrium with elemental Sn. The heat would be −0.22 eV on Sn3, −0.20 eV on Sn2 and 1.17 eV on Ir, in the growth that favours each. At saturation the heat on Sn1 is 0.96 eV, with chemical potentials, counted from the elements at 0 K, of −1.59 eV for Hf and 0.00 eV for Sn, in equilibrium with elemental Sn, solid IrSn₂ from the Materials Project and solid Hf₃Ir₄Sn₃ from our own calculations. That heat depends on how stable solid Hf₃Ir₄Sn₃ really is, for which only a predicted structure was used. The higher the heat at saturation, the less dissolves.", "With the Hf on Sn1, relaxing moves the nearest atoms: 2 Ir by 0.06 Å inwards; 7 Sn by 0.02 Å inwards on average. The Hf ends 0.07 Å off the site, and as nearest neighbours has 2 Ir at 2.76 Å and 7 Sn at 3.02 to 3.14 Å. By the cell's stress and the host's bulk modulus, each atom of Hf would shrink the crystal by 3.7 Å³, or 16% of a mean atom's volume. This state has no moments, and no run started with one on the solute.", "On Sn3 the Hf would change the volume by −1.6 Å³, and has 2 Ir at 2.67 to 2.72 Å and 4 Sn at 3.04 to 3.17 Å. On Sn2 it would change the volume by −4.1 Å³, and has 2 Ir at 2.70 Å and 5 Sn at 2.97 to 3.20 Å. On Ir it would change the volume by +20.5 Å³, and has 8 Sn at 2.88 to 2.94 Å.", "No site between the atoms was calculated. Each cell was relaxed again after the Hf had been pushed 0.3 Å off its place, so that no symmetry could hold it. That gained no more than 0.02 eV. A lower form may still have been missed. Zero-point motion and the entropy of vibrations are left out."]}, "run_times": {"this_property": ["Choice of a supercell: 2 s on 16 vCPUs (AMD EPYC).", "r²SCAN single point (15 atoms, 512 k-points): 61 s on 16 vCPUs (AMD EPYC).", "r²SCAN single point, 10 runs: from 23 s (15 atoms, 512 k-points) to 6.9 min (60 atoms, 128 k-points) on 16 vCPUs (AMD EPYC), summing to 28 min.", "r²SCAN relaxation in a fixed cell, 12 runs (60 atoms, 18 k-points): from 60 s (4 steps) to 2.3 min (6 steps) on 16 vCPUs (AMD EPYC), summing to 20 min.", "Together these used 13 vCPU-hours.", "Its runs, timed or not, include those on the perfect crystal, but not any shared ones behind its elements' energies and its competing phases."]}}